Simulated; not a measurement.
{"formula": "TiCuGa2", "space_group": "P4/mmm", "property": "surface energy and work function", "of": {"face": "(1 1 1)", "termination": "TiCuGa2, with TiCuGa2 at 2.22 Å beneath it as cut"}, "method": {"name": "r²SCAN on a slab", "program": "dft", "known_error": "In our r²SCAN tests, work functions were 0.2 eV too low on average and up to 0.7 (37 faces of 16 crystals), and five elements' mean surface energies within 21% of measurement; compounds' are untested."}, "notes": ["The surface stress is rough: in our test on one face of a metal, it went from 0.8 to 1.9 N/m with the mesh and the thickness.", "The cut breaks 15.6 Cu–Ga (2.71 Å), 15.6 Ti–Ga (2.71 Å), 7.8 Ga–Ga (2.76 Å) and 7.8 Ti–Cu (2.76 Å) bonds per nm², for the two new faces together.", "The slab is bare and stoichiometric. A learned potential (PET-OMat) chose its cut and starting positions, from which r²SCAN relaxed it. A reconstruction may have been missed, and no other thickness was tried."], "values": {"surface_energy_J_per_m2": 1.67, "work_function_eV": 4.35, "tensile_surface_stress_averaged_over_directions_N_per_m": 2.1, "outer_atoms_move_out_from_slab_middle_A": {"Ti": -0.13, "Cu": -0.01, "Ga": 0.16}}, "structure": {"cell": {"a": 3.898, "c": 3.752}, "sites": [["Ti", "1a", 0, 0, 0], ["Cu", "1c", 0.5, 0.5, 0], ["Ga", "2e", 0, 0.5, 0.5]], "relaxed_in": "r²SCAN", "starting_structure": "a calculated one from the Open Quantum Materials Database", "slab": {"atoms": 28, "thickness_A": 15.5, "surface_cell": {"a": 5.41, "b": 5.41, "gamma": 61.3}}}, "ground_state": {"method": "r²SCAN", "program": "dft", "energy_above_hull_meV_per_atom": 0, "magnetic_order": "none"}, "run_times": {"this_property": ["The learned potential PET-OMat, first guess at the structure, which DFT may not use (4 atoms): 10 s on 4 vCPUs (AMD EPYC).", "The learned potential PET-OMat, screening and relaxations of candidate slabs, 3 runs (at most 112 atoms): from 36 s (1 face) to 2.6 min (13 faces) on 16 vCPUs (AMD EPYC), summing to 3.8 min.", "r²SCAN relaxation in a fixed cell, 2 runs (cell with vacuum): 37 s (16 atoms, 100 k-points, 4 steps) and 86 s (28 atoms, 49 k-points, 6 steps) on 4 vCPUs.", "r²SCAN single point, 4 runs: from 14 s (4 atoms, 3,570 k-points) to 2.4 min (16 atoms, 210 k-points, cell with vacuum) on 4 vCPUs, summing to 5.1 min.", "r²SCAN relaxation in a fixed cell, 2 runs (cell with vacuum, 5 steps): 20 s (16 atoms, 100 k-points) and 48 s (32 atoms, 50 k-points) on 16 vCPUs.", "r²SCAN single point, 2 runs: 15 s (4 atoms, 3,528 k-points) and 47 s (16 atoms, 196 k-points, cell with vacuum) on 4 vCPUs (AMD EPYC).", "r²SCAN single point, 2 runs: 10 s (8 atoms, 1,764 k-points) and 51 s (32 atoms, 98 k-points, cell with vacuum) on 16 vCPUs (AMD EPYC).", "Together these used 2.1 vCPU-hours.", "These runs were for 4 cuts of its faces together."]}}